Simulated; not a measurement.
{"formula": "Ta2CuP", "space_group": "P2_1/m", "property": "orbital make-up of the electronic states", "method": {"name": "r²SCAN, with Löwdin's projections of the states", "program": "our DFT code", "known_error": "In our tests on 61 crystals, our DFT code and VASP agreed within 0.05 eV on a centre and 1 point on a share nine times in ten, but another choice of orbitals often changes a share by 10 to 60% of itself, and typically moves a centre by 0.1 eV, or by 0.3 for an early metal's d and 0.7 for a metal's p."}, "notes": ["Our DFT code projects the states on free atoms' orbitals, made orthogonal by Löwdin's method, and our own script averages over energy, so counts and shares are approximate.", "A shell's centre is the mean energy of the middle 80% of its filled states, over all its element's atoms, and its marks are the means around their 10% and 90% points. Its count includes its share of the bonds, so a formally empty shell has one too.", "Energies are from the Fermi level, and states are counted down to −12 eV, or −17 for Ta 5d and P 3p. A shell may have gaps between its marks, so its centre is a mean and needn't be a level. Weight in a distant band can pull a mark far out, and the centre too.", "Densities of states are of both spins, and are converged to about 5%, except beside narrow peaks and in dips. Those at the Fermi level are averaged over about 0.1 eV, so beside a steep edge they take in its tail.", "The rest of the states lies in shells that aren't named, such as most elements' outer s, or in no orbital, as between the atoms. Most metals' empty p shells aren't projected on, so their neighbours' counts and shares take in part of that weight.", "These states are calculated without spin–orbit coupling, which would split Ta 5d."], "structure": {"cell": {"a": 5.02, "b": 3.524, "c": 6.969, "beta": 109.98}, "sites": [["Ta", "2e", 0.1887, 0.25, 0.4278], ["Ta", "2e", 0.1946, 0.25, 0.9207], ["Cu", "2e", 0.6463, 0.25, 0.7842], ["P", "2e", 0.6455, 0.25, 0.2851]], "relaxed_in": "r²SCAN", "starting_structure": "a calculated one from the Alexandria database"}, "values": {"filled_shells": {"Ta 5d": {"electrons_per_atom": 4.3, "centre_eV": -3.06, "lower_mark_eV": -7.2, "upper_mark_eV": -0.8}, "Cu 3d": {"electrons_per_atom": 9.5, "centre_eV": -4.59, "lower_mark_eV": -6.0, "upper_mark_eV": -2.9}, "P 3p": {"electrons_per_atom": 3.7, "centre_eV": -5.83, "lower_mark_eV": -8.1, "upper_mark_eV": -2.7}}, "states_at_the_fermi_level_per_eV_per_atom": 0.26, "mean_states_per_eV_per_atom_in_ranges_from_the_fermi_level": {"−1.5 to 0 eV": 0.41, "−0.3 to 0 eV": 0.25, "0 to 0.3 eV": 0.29, "0 to 1.5 eV": 0.43}, "shares_at_the_fermi_level_percent": {"Ta 5d": 83, "Cu 3d": 7, "P 3p": 3, "the rest": 7}, "states_at_the_fermi_level_per_eV_per_atom_of_its_element": {"Ta 5d": 0.44, "Cu 3d": 0.071, "P 3p": 0.032}}, "ground_state": {"method": "r²SCAN", "program": "our DFT code", "energy_above_hull_meV_per_atom": 80, "magnetic_order": "none"}, "notes_on_the_results": {"notes": ["Within 1.5 eV of the Fermi level the density of states, per eV and atom and averaged over about 0.1 eV, is highest (0.76) at the lower end of that range. Within 1.5 eV of the Fermi level it is lowest (0.24) at −0.10 eV."]}, "run_times": {"this_property": ["Our DFT code, r²SCAN single point with density of states (8 atoms, 480 k-points, 2,660-point k-mesh for the density of states): 51 s on 16 vCPUs (Intel Xeon)."]}}